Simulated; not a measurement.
{"material": "amorphous Sc₀.₇Zr₀.₃O₁.₆₅ on In₂AsP", "family": "amorphous insulators on silicon, germanium and other cubic channels", "design": {"channel": "In2AsP", "host": "Sc", "guest": "Zr", "share": 0.3, "nitrogen": 0}, "what": "one periodic stack of amorphous Sc₀.₇Zr₀.₃O₁.₆₅ and In₂AsP(001), with two interfaces", "formula": "In48Sc40Zr17As20O106P20", "method": "A stack is periodic, with two abrupt interfaces on In₂AsP(001), and has no native oxide, interlayer, hydrogen or fixed charge. Both of the channel's faces end in In. The insulator has just enough extra anions to take the electrons of the faces' cut bonds. The channel is an unstrained, ordered cell of eight atoms, and not a random alloy. The insulator was melted and quenched between the faces by the learned potential PET-MAD, with every mass set to 25 u, under restraints that keep the channel whole, its back bonds free of anions, the anions apart and the film unpolarised. Then r²SCAN relaxed it for up to about eight steps at one k-point, with the channel's inner planes held, and lined up the two sides by the potentials at their atoms. The insulator's edges are medians over 6 cells of the glass alone, which PET-MAD quenched and r²SCAN relaxed. They are from PBE0 with 1/ε∞ of exact exchange, in one snapshot of PET-MAD's zero-point and 300 K vibrations. The channel's edges are HSE06's at r²SCAN's lattice, with the valence edge raised as spin–orbit coupling raises r²SCAN's. The code is our DFT code, but for the channel's lattice and spin–orbit shift and the glass's ε∞, which are VASP's.", "check_against_measurements": {"summary": "This method failed its check, against internal photoemission from one group on 12 channels and photoemission from seven groups on silicon. Between channels, a change in the insulator's conduction edge over the channel's valence edge was 0.68 eV off (root mean square), where 0.5 was allowed and predicting no change gives 0.70. A change of insulator was 0.69 eV off for electrons, against 0.64, and 0.87 for holes, against 0.92. Without silica, both were about twice as far off as predicting no change. Against internal photoemission, the conduction edges of insulators other than silica lay 0.5 eV too low on silicon, on average, and 0.5 eV too high on germanium. Barriers for holes were 0.7 eV too high on average, and Al₂O₃'s and HfO₂'s on silicon 0.9 to 2.3 eV too high. Nine of the alloy channels weren't compared, SiGe among them. The channel's gap, which the barrier for electrons subtracts, is unchecked, as are the density, the permittivity and the bonds.", "properties": {}}, "caveats": ["The potential feels no long-range field, and it sets where the ions near the interface end up, and so the interface's dipole. Melting eight pairs again in r²SCAN moved their mean barriers by up to 0.7 eV, and the standard errors leave that out.", "A stack has a gap if r²SCAN gives it over 0.3 eV at its one k-point. The others are averaged in, and the mean is unsound if they are the majority.", "By our own rule, a cell is partly crystallised if its cations' strongest Bragg peak is over half a perfect crystal's. Glassy ones have 0.15 to 0.4 of it, and some lie between.", "The hybrid's gaps of these glasses can miss those of real films by about 2 eV either way. Silica's is 9.9 eV against a measured 8.9 (Afanas'ev and Stesmans, 2000)."], "this_stack": {"electron_barrier_ev": 2.939, "hole_barrier_ev": 2.14, "r2scan_gap_at_one_k_point_ev": 1.452}, "mean_of_all_stacks": {"electron_barrier_ev": 2.983, "hole_barrier_ev": 2.099, "percent_with_a_gap": 100.0}, "partly_crystallised": false, "strongest_bragg_peak_of_the_cations": 0.237, "mean_atom_of_the_channel_faces": {"bonds_to_insulator_anions": 2.188, "bonds_to_insulator_cations": 0.188, "bonds_along_the_face": 0.0, "share_with_under_four_bonds": 0.062}, "largest_force_left_ev_angstrom": 0.054, "quench_ps": 13.8, "structure_from_learned_potential": {"lattice_angstrom": [[12.012, 0.0, 0.0], [0.0, 12.012, 0.0], [0.0, 0.0, 33.262]], "sites_fractional": [["In", 0.9615, 0.99, 0.458], ["In", 0.2513, 0.2797, 0.4669], ["In", 0.0359, 0.5085, 0.4539], ["In", 0.2505, 0.7602, 0.4476], ["In", 0.5616, 0.0461, 0.454], ["In", 0.7428, 0.2623, 0.4408], ["In", 0.4853, 0.5019, 0.4583], ["In", 0.7803, 0.758, 0.4517], ["P", 0.1332, 0.3695, 0.4079], ["As", 0.3814, 0.1363, 0.4154], ["P", 0.1185, 0.893, 0.4101], ["As", 0.3801, 0.6312, 0.4032], ["P", 0.6151, 0.3923, 0.4052], ["As", 0.8787, 0.1281, 0.4043], ["P", 0.6407, 0.8815, 0.4116], ["As", 0.8904, 0.6198, 0.4058], ["In", 0.0106, 0.2531, 0.3607], ["In", 0.253, 0.0092, 0.365], ["In", 0.0114, 0.7577, 0.3621], ["In", 0.249, 0.5021, 0.361], ["In", 0.5003, 0.2513, 0.3625], ["In", 0.7488, 0.0016, 0.3599], ["In", 0.5118, 0.7581, 0.362], ["In", 0.7493, 0.5051, 0.3608], ["P", 0.125, 0.125, 0.316], ["As", 0.375, 0.375, 0.316], ["P", 0.125, 0.625, 0.316], ["As", 0.375, 0.875, 0.316], ["P", 0.625, 0.125, 0.316], ["As", 0.875, 0.375, 0.316], ["P", 0.625, 0.625, 0.316], ["As", 0.875, 0.875, 0.316], ["In", 0.004, 0.0, 0.2708], ["In", 0.246, 0.25, 0.2708], ["In", 0.004, 0.5, 0.2708], ["In", 0.246, 0.75, 0.2708], ["In", 0.504, 0.0, 0.2708], ["In", 0.746, 0.25, 0.2708], ["In", 0.504, 0.5, 0.2708], ["In", 0.746, 0.75, 0.2708], ["P", 0.125, 0.375, 0.2257], ["As", 0.375, 0.125, 0.2257], ["P", 0.125, 0.875, 0.2257], ["As", 0.375, 0.625, 0.2257], ["P", 0.625, 0.375, 0.2257], ["As", 0.875, 0.125, 0.2257], ["P", 0.625, 0.875, 0.2257], ["As", 0.875, 0.625, 0.2257], ["In", 0.004, 0.25, 0.1806], ["In", 0.246, 0.0, 0.1806], ["In", 0.004, 0.75, 0.1806], ["In", 0.246, 0.5, 0.1806], ["In", 0.504, 0.25, 0.1806], ["In", 0.746, 0.0, 0.1806], ["In", 0.504, 0.75, 0.1806], ["In", 0.746, 0.5, 0.1806], ["P", 0.125, 0.125, 0.1354], ["As", 0.375, 0.375, 0.1354], ["P", 0.125, 0.625, 0.1354], ["As", 0.375, 0.875, 0.1354], ["P", 0.625, 0.125, 0.1354], ["As", 0.875, 0.375, 0.1354], ["P", 0.625, 0.625, 0.1354], ["As", 0.875, 0.875, 0.1354], ["In", 0.0038, 0.9992, 0.088], ["In", 0.2474, 0.2486, 0.0918], ["In", 0.9981, 0.5061, 0.0907], ["In", 0.2423, 0.7558, 0.0904], ["In", 0.5071, 0.9949, 0.0903], ["In", 0.747, 0.2458, 0.0894], ["In", 0.511, 0.4968, 0.0891], ["In", 0.7442, 0.751, 0.0876], ["P", 0.1193, 0.3708, 0.0501], ["As", 0.3803, 0.1246, 0.0472], ["P", 0.1398, 0.8903, 0.043], ["As", 0.3785, 0.6309, 0.0445], ["P", 0.6379, 0.3774, 0.0434], ["As", 0.8656, 0.1173, 0.0399], ["P", 0.6211, 0.8811, 0.0362], ["As", 0.8815, 0.6371, 0.0412], ["In", 0.9997, 0.2536, 0.0007], ["In", 0.2381, 0.0531, 0.9935], ["In", 0.027, 0.7621, 0.9988], ["In", 0.2216, 0.5195, 0.01], ["In", 0.5151, 0.2453, 0.0019], ["In", 0.7191, 0.0233, 0.987], ["In", 0.4693, 0.7803, 0.9964], ["In", 0.7945, 0.4764, 0.9975], ["O", 0.8173, 0.5255, 0.823], ["Zr", 0.2645, 0.5406, 0.5175], ["Zr", 0.8666, 0.3753, 0.6984], ["Sc", 0.3303, 0.3439, 0.9294], ["Sc", 0.0016, 0.6977, 0.5222], ["O", 0.6662, 0.7717, 0.7197], ["O", 0.3285, 0.7449, 0.6257], ["O", 0.3772, 0.435, 0.8197], ["O", 0.2559, 0.1723, 0.5177], ["Sc", 0.6778, 0.5545, 0.6233], ["O", 0.7472, 0.5535, 0.5676], ["O", 0.1142, 0.4481, 0.8785], ["Zr", 0.1663, 0.711, 0.5989], ["Sc", 0.0271, 0.4322, 0.5473], ["O", 0.4857, 0.0602, 0.5095], ["O", 0.1513, 0.7791, 0.8885], ["Zr", 0.1617, 0.4288, 0.6528], ["O", 0.4349, 0.8846, 0.756], ["O", 0.9248, 0.0589, 0.5144], ["Sc", 0.7122, 0.1974, 0.9132], ["O", 0.1249, 0.3658, 0.5931], ["O", 0.3813, 0.2309, 0.9644], ["Sc", 0.1098, 0.9895, 0.7692], ["O", 0.7378, 0.3621, 0.8889], ["Sc", 0.3332, 0.0131, 0.5165], ["Sc", 0.8332, 0.8509, 0.7259], ["O", 0.444, 0.1935, 0.8112], ["Sc", 0.9552, 0.6008, 0.7742], ["Zr", 0.746, 0.4884, 0.5145], ["O", 0.2482, 0.7303, 0.7067], ["Zr", 0.6297, 0.8052, 0.6593], ["Zr", 0.3522, 0.9259, 0.8132], ["O", 0.7663, 0.4394, 0.6502], ["O", 0.9098, 0.2921, 0.8315], ["O", 0.5347, 0.6791, 0.5699], ["O", 0.9177, 0.7568, 0.6872], ["Sc", 0.0577, 0.0054, 0.9281], ["O", 0.4393, 0.35, 0.7485], ["Sc", 0.4895, 0.5037, 0.783], ["Zr", 0.7371, 0.6807, 0.8361], ["O", 0.8708, 0.7689, 0.5591], ["Sc", 0.4646, 0.3234, 0.8524], ["O", 0.3522, 0.5354, 0.652], ["O", 0.7212, 0.0561, 0.5624], ["Sc", 0.341, 0.2195, 0.7672], ["Sc", 0.8897, 0.8093, 0.6309], ["O", 0.2124, 0.4483, 0.7114], ["O", 0.6338, 0.6269, 0.8758], ["O", 0.3988, 0.6313, 0.4925], ["O", 0.8026, 0.3355, 0.4935], ["Zr", 0.7893, 0.1988, 0.5365], ["Sc", 0.0597, 0.4887, 0.9396], ["Sc", 0.9746, 0.5081, 0.8542], ["O", 0.5812, 0.4436, 0.5082], ["O", 0.7675, 0.9107, 0.6668], ["O", 0.6021, 0.842, 0.5241], ["Sc", 0.9458, 0.9241, 0.551], ["O", 0.6766, 0.5157, 0.9567], ["Zr", 0.3563, 0.9705, 0.71], ["O", 0.131, 0.5811, 0.6348], ["O", 0.6879, 0.2279, 0.7833], ["O", 0.4116, 0.2285, 0.5883], ["O", 0.7185, 0.9954, 0.924], ["Sc", 0.5129, 0.3549, 0.5586], ["O", 0.9875, 0.852, 0.9472], ["Zr", 0.6067, 0.8589, 0.7766], ["O", 0.5916, 0.1991, 0.8714], ["O", 0.0417, 0.4568, 0.7963], ["O", 0.0081, 0.3508, 0.663], ["Sc", 0.2442, 0.1472, 0.8488], ["O", 0.6487, 0.1778, 0.9687], ["Zr", 0.6254, 0.4826, 0.9035], ["Sc", 0.0229, 0.2932, 0.7857], ["Sc", 0.5949, 0.1194, 0.8214], ["O", 0.3618, 0.0287, 0.649], ["O", 0.4749, 0.4101, 0.9079], ["O", 0.9198, 0.831, 0.4829], ["O", 0.0856, 0.8161, 0.5535], ["O", 0.5223, 0.3204, 0.675], ["O", 0.6295, 0.4672, 0.7468], ["O", 0.8263, 0.7679, 0.8792], ["O", 0.4632, 0.8484, 0.6786], ["O", 0.1433, 0.6408, 0.4781], ["O", 0.1927, 0.9501, 0.7147], ["Sc", 0.7019, 0.7241, 0.5537], ["O", 0.1826, 0.8651, 0.7973], ["Sc", 0.2131, 0.4317, 0.8288], ["O", 0.6963, 0.8482, 0.8282], ["O", 0.9561, 0.5859, 0.9083], ["O", 0.4, 0.1315, 0.7169], ["O", 0.6899, 0.1421, 0.4819], ["O", 0.8573, 0.5147, 0.731], ["O", 0.3995, 0.9209, 0.5615], ["Sc", 0.3851, 0.42, 0.6954], ["O", 0.9265, 0.294, 0.5587], ["O", 0.0866, 0.125, 0.9724], ["O", 0.9914, 0.1059, 0.7936], ["Sc", 0.1796, 0.7283, 0.8314], ["O", 0.5964, 0.1396, 0.6366], ["O", 0.2292, 0.5893, 0.8027], ["O", 0.6074, 0.6739, 0.7889], ["O", 0.1023, 0.1216, 0.8781], ["O", 0.0772, 0.8072, 0.639], ["O", 0.3435, 0.421, 0.4785], ["O", 0.5521, 0.6468, 0.6544], ["O", 0.4066, 0.8117, 0.9435], ["O", 0.1007, 0.5904, 0.5558], ["O", 0.549, 0.4584, 0.6026], ["Zr", 0.9448, 0.138, 0.8588], ["O", 0.1938, 0.2763, 0.7989], ["Sc", 0.7484, 0.0414, 0.6233], ["O", 0.3045, 0.6693, 0.5583], ["O", 0.7328, 0.2712, 0.6973], ["Zr", 0.7846, 0.9309, 0.8745], ["Sc", 0.9878, 0.7471, 0.8967], ["Sc", 0.575, 0.9797, 0.5532], ["Sc", 0.7115, 0.6144, 0.743], ["Sc", 0.6031, 0.3102, 0.7327], ["O", 0.9887, 0.9075, 0.7378], ["O", 0.8267, 0.1893, 0.6245], ["Sc", 0.3937, 0.6838, 0.6837], ["O", 0.5265, 0.9694, 0.815], ["O", 0.6726, 0.2903, 0.5661], ["O", 0.7379, 0.7215, 0.6214], ["O", 0.3402, 0.7903, 0.8462], ["O", 0.9123, 0.2638, 0.7428], ["Zr", 0.4212, 0.5818, 0.5987], ["O", 0.9476, 0.9626, 0.8768], ["O", 0.297, 0.3094, 0.6544], ["O", 0.7816, 0.0734, 0.8346], ["O", 0.5843, 0.911, 0.6122], ["O", 0.334, 0.8662, 0.4874], ["Sc", 0.298, 0.8611, 0.9034], ["O", 0.0692, 0.6639, 0.7394], ["O", 0.9294, 0.5332, 0.5068], ["O", 0.2129, 0.965, 0.9409], ["O", 0.3045, 0.2827, 0.8744], ["O", 0.1382, 0.4094, 0.5047], ["Sc", 0.6835, 0.2859, 0.637], ["O", 0.8253, 0.7143, 0.7719], ["O", 0.1232, 0.1478, 0.5976], ["Sc", 0.2375, 0.2413, 0.5764], ["O", 0.0114, 0.6639, 0.8333], ["Sc", 0.745, 0.3669, 0.8273], ["O", 0.2629, 0.0668, 0.7869], ["Sc", 0.8214, 0.1203, 0.773], ["Sc", 0.4368, 0.7648, 0.5271], ["Zr", 0.0869, 0.7991, 0.7013], ["O", 0.3591, 0.4567, 0.561], ["Sc", 0.2245, 0.5924, 0.7431], ["O", 0.8746, 0.1652, 0.9107], ["Sc", 0.411, 0.8932, 0.6206], ["O", 0.3207, 0.0063, 0.8654], ["O", 0.8956, 0.96, 0.605], ["Zr", 0.4333, 0.1899, 0.6483], ["O", 0.103, 0.6158, 0.978], ["O", 0.7299, 0.9738, 0.7571], ["Sc", 0.9936, 0.2386, 0.6111], ["O", 0.2142, 0.4306, 0.9566], ["O", 0.4021, 0.5718, 0.7321], ["O", 0.938, 0.396, 0.9704], ["O", 0.7182, 0.6481, 0.4955], ["O", 0.5909, 0.4258, 0.8305]]}, "structure_after_r2scan": {"lattice_angstrom": [[12.012, 0.0, 0.0], [0.0, 12.012, 0.0], [0.0, 0.0, 33.262]], "sites_fractional": [["In", 0.9575, 0.983, 0.4594], ["In", 0.243, 0.2686, 0.4672], ["In", 0.0284, 0.5006, 0.4535], ["In", 0.2434, 0.7484, 0.4474], ["In", 0.5546, 0.0402, 0.4539], ["In", 0.7395, 0.2538, 0.4412], ["In", 0.4805, 0.4908, 0.4589], ["In", 0.7729, 0.7526, 0.4535], ["P", 0.1302, 0.364, 0.4081], ["As", 0.3793, 0.1336, 0.4148], ["P", 0.1153, 0.8882, 0.4111], ["As", 0.3782, 0.6248, 0.4038], ["P", 0.6136, 0.3875, 0.4057], ["As", 0.8786, 0.1229, 0.4051], ["P", 0.6358, 0.8763, 0.4119], ["As", 0.8865, 0.6183, 0.4066], ["In", 0.0073, 0.2502, 0.3606], ["In", 0.2509, 0.0057, 0.3655], ["In", 0.0078, 0.7546, 0.3625], ["In", 0.2461, 0.4987, 0.3615], ["In", 0.4988, 0.2489, 0.3622], ["In", 0.7459, 0.9982, 0.3609], ["In", 0.5078, 0.7539, 0.3622], ["In", 0.7471, 0.5029, 0.3614], ["P", 0.125, 0.125, 0.316], ["As", 0.375, 0.375, 0.316], ["P", 0.125, 0.625, 0.316], ["As", 0.375, 0.875, 0.316], ["P", 0.625, 0.125, 0.316], ["As", 0.875, 0.375, 0.316], ["P", 0.625, 0.625, 0.316], ["As", 0.875, 0.875, 0.316], ["In", 0.004, 0.0, 0.2708], ["In", 0.246, 0.25, 0.2708], ["In", 0.004, 0.5, 0.2708], ["In", 0.246, 0.75, 0.2708], ["In", 0.504, 0.0, 0.2708], ["In", 0.746, 0.25, 0.2708], ["In", 0.504, 0.5, 0.2708], ["In", 0.746, 0.75, 0.2708], ["P", 0.125, 0.375, 0.2257], ["As", 0.375, 0.125, 0.2257], ["P", 0.125, 0.875, 0.2257], ["As", 0.375, 0.625, 0.2257], ["P", 0.625, 0.375, 0.2257], ["As", 0.875, 0.125, 0.2257], ["P", 0.625, 0.875, 0.2257], ["As", 0.875, 0.625, 0.2257], ["In", 0.004, 0.25, 0.1806], ["In", 0.246, 0.0, 0.1806], ["In", 0.004, 0.75, 0.1806], ["In", 0.246, 0.5, 0.1806], ["In", 0.504, 0.25, 0.1806], ["In", 0.746, 0.0, 0.1806], ["In", 0.504, 0.75, 0.1806], ["In", 0.746, 0.5, 0.1806], ["P", 0.125, 0.125, 0.1354], ["As", 0.375, 0.375, 0.1354], ["P", 0.125, 0.625, 0.1354], ["As", 0.375, 0.875, 0.1354], ["P", 0.625, 0.125, 0.1354], ["As", 0.875, 0.375, 0.1354], ["P", 0.625, 0.625, 0.1354], ["As", 0.875, 0.875, 0.1354], ["In", 0.0065, 0.9965, 0.0869], ["In", 0.2473, 0.2479, 0.0922], ["In", 0.9966, 0.5072, 0.0905], ["In", 0.2415, 0.756, 0.0898], ["In", 0.5095, 0.9926, 0.0905], ["In", 0.7464, 0.245, 0.0882], ["In", 0.5126, 0.495, 0.0889], ["In", 0.7458, 0.7482, 0.0872], ["P", 0.1167, 0.3679, 0.0511], ["As", 0.3751, 0.1175, 0.0485], ["P", 0.1458, 0.8926, 0.0426], ["As", 0.3788, 0.6276, 0.0451], ["P", 0.6337, 0.3743, 0.0415], ["As", 0.8642, 0.1139, 0.0389], ["P", 0.6198, 0.8773, 0.0365], ["As", 0.8804, 0.6348, 0.0402], ["In", 0.997, 0.2536, 0.0005], ["In", 0.2526, 0.078, 0.985], ["In", 0.0309, 0.762, 0.9999], ["In", 0.2217, 0.5151, 0.0117], ["In", 0.5071, 0.2346, 0.0021], ["In", 0.716, 0.0178, 0.9867], ["In", 0.4648, 0.7775, 0.9968], ["In", 0.7906, 0.4748, 0.996], ["O", 0.8096, 0.5134, 0.8267], ["Zr", 0.2583, 0.5255, 0.5173], ["Zr", 0.8561, 0.3613, 0.698], ["Sc", 0.3185, 0.3336, 0.929], ["Sc", 0.9944, 0.6843, 0.5226], ["O", 0.6565, 0.76, 0.7198], ["O", 0.3186, 0.7307, 0.6259], ["O", 0.3663, 0.4249, 0.8207], ["O", 0.2467, 0.1566, 0.5165], ["Sc", 0.6668, 0.5417, 0.6234], ["O", 0.7373, 0.539, 0.5675], ["O", 0.1077, 0.4479, 0.8808], ["Zr", 0.1566, 0.6957, 0.5991], ["Sc", 0.0187, 0.4179, 0.5474], ["O", 0.4784, 0.0453, 0.5092], ["O", 0.1415, 0.7809, 0.8885], ["Zr", 0.1524, 0.4132, 0.6534], ["O", 0.4242, 0.8733, 0.7554], ["O", 0.9168, 0.0498, 0.5157], ["Sc", 0.7028, 0.1859, 0.9125], ["O", 0.1148, 0.3518, 0.5937], ["O", 0.365, 0.2106, 0.9636], ["Sc", 0.099, 0.9748, 0.7685], ["O", 0.7288, 0.3496, 0.8896], ["Sc", 0.3254, 0.9987, 0.5161], ["Sc", 0.8227, 0.8377, 0.7256], ["O", 0.4283, 0.1816, 0.8122], ["Sc", 0.9447, 0.5859, 0.7745], ["Zr", 0.7385, 0.4776, 0.5138], ["O", 0.2378, 0.7167, 0.7068], ["Zr", 0.619, 0.7925, 0.6591], ["Zr", 0.3419, 0.9151, 0.8125], ["O", 0.7549, 0.4264, 0.6508], ["O", 0.8892, 0.2661, 0.8294], ["O", 0.5264, 0.6653, 0.5716], ["O", 0.9053, 0.7409, 0.6873], ["Sc", 0.0525, 0.0036, 0.9295], ["O", 0.4294, 0.3378, 0.7496], ["Sc", 0.4794, 0.4921, 0.7834], ["Zr", 0.7232, 0.6676, 0.8354], ["O", 0.863, 0.7533, 0.5598], ["Sc", 0.4525, 0.3109, 0.8526], ["O", 0.3454, 0.5219, 0.6526], ["O", 0.7119, 0.0431, 0.5624], ["Sc", 0.3286, 0.2076, 0.7669], ["Sc", 0.8793, 0.7939, 0.6305], ["O", 0.203, 0.4347, 0.7121], ["O", 0.6189, 0.6136, 0.8749], ["O", 0.3938, 0.6163, 0.4936], ["O", 0.7959, 0.3239, 0.4945], ["Zr", 0.7806, 0.1859, 0.5367], ["Sc", 0.0598, 0.4921, 0.9408], ["Sc", 0.9673, 0.5129, 0.8572], ["O", 0.5745, 0.4298, 0.509], ["O", 0.757, 0.8968, 0.6669], ["O", 0.5943, 0.8264, 0.5245], ["Sc", 0.9362, 0.9095, 0.5505], ["O", 0.6717, 0.5091, 0.9552], ["Zr", 0.3451, 0.9579, 0.709], ["O", 0.1241, 0.5664, 0.6358], ["O", 0.6747, 0.2151, 0.7835], ["O", 0.4005, 0.2165, 0.5883], ["O", 0.7068, 0.9859, 0.9245], ["Sc", 0.5051, 0.3419, 0.5587], ["O", 0.9835, 0.851, 0.9492], ["Zr", 0.595, 0.8464, 0.7757], ["O", 0.5807, 0.1874, 0.8714], ["O", 0.0279, 0.4428, 0.8003], ["O", 0.9986, 0.336, 0.6635], ["Sc", 0.2319, 0.1367, 0.8476], ["O", 0.6402, 0.1703, 0.969], ["Zr", 0.6148, 0.4701, 0.9029], ["Sc", 0.0099, 0.2796, 0.7866], ["Sc", 0.5816, 0.108, 0.8211], ["O", 0.3524, 0.0158, 0.6487], ["O", 0.4665, 0.3923, 0.9101], ["O", 0.9114, 0.8251, 0.485], ["O", 0.0768, 0.803, 0.5536], ["O", 0.5112, 0.3064, 0.6755], ["O", 0.6195, 0.4534, 0.7478], ["O", 0.8109, 0.7547, 0.8795], ["O", 0.453, 0.8351, 0.6782], ["O", 0.1378, 0.6286, 0.4787], ["O", 0.1819, 0.936, 0.7144], ["Sc", 0.6938, 0.7099, 0.5543], ["O", 0.1742, 0.8517, 0.7966], ["Sc", 0.201, 0.4209, 0.8297], ["O", 0.6817, 0.8341, 0.8276], ["O", 0.9569, 0.5925, 0.9112], ["O", 0.3879, 0.1183, 0.7174], ["O", 0.6827, 0.1339, 0.4818], ["O", 0.8467, 0.4982, 0.7324], ["O", 0.3911, 0.9081, 0.5614], ["Sc", 0.3757, 0.4064, 0.6958], ["O", 0.917, 0.2808, 0.5597], ["O", 0.0879, 0.1311, 0.9708], ["O", 0.98, 0.0894, 0.7936], ["Sc", 0.1714, 0.7189, 0.8322], ["O", 0.5861, 0.1267, 0.6366], ["O", 0.2159, 0.5776, 0.8034], ["O", 0.5957, 0.6587, 0.788], ["O", 0.09, 0.1058, 0.877], ["O", 0.0649, 0.7899, 0.6389], ["O", 0.3386, 0.408, 0.4786], ["O", 0.5446, 0.6332, 0.6563], ["O", 0.3999, 0.8108, 0.9444], ["O", 0.089, 0.5769, 0.5568], ["O", 0.5386, 0.445, 0.6032], ["Zr", 0.931, 0.1171, 0.8581], ["O", 0.1817, 0.2641, 0.7997], ["Sc", 0.74, 0.0274, 0.6233], ["O", 0.2954, 0.6547, 0.5583], ["O", 0.7226, 0.2574, 0.6976], ["Zr", 0.7662, 0.9158, 0.8745], ["Sc", 0.9769, 0.7554, 0.8966], ["Sc", 0.5663, 0.9657, 0.5532], ["Sc", 0.7003, 0.6007, 0.7418], ["Sc", 0.5926, 0.2965, 0.7326], ["O", 0.9785, 0.8914, 0.7376], ["O", 0.8184, 0.1752, 0.6258], ["Sc", 0.3837, 0.6704, 0.6839], ["O", 0.5151, 0.9578, 0.8145], ["O", 0.6629, 0.2747, 0.5674], ["O", 0.7278, 0.7076, 0.6214], ["O", 0.332, 0.7812, 0.8467], ["O", 0.9022, 0.2499, 0.743], ["Zr", 0.4108, 0.5677, 0.5988], ["O", 0.9316, 0.9447, 0.8781], ["O", 0.2877, 0.2959, 0.6559], ["O", 0.7673, 0.0576, 0.8352], ["O", 0.574, 0.8972, 0.6119], ["O", 0.3263, 0.8509, 0.4882], ["Sc", 0.2909, 0.8572, 0.903], ["O", 0.0586, 0.6481, 0.7393], ["O", 0.9229, 0.5195, 0.5064], ["O", 0.2089, 0.966, 0.9405], ["O", 0.2898, 0.2737, 0.8748], ["O", 0.1348, 0.3937, 0.5064], ["Sc", 0.6741, 0.2713, 0.6368], ["O", 0.8135, 0.6972, 0.7724], ["O", 0.1165, 0.135, 0.597], ["Sc", 0.2273, 0.2298, 0.5744], ["O", 0.0019, 0.6606, 0.8334], ["Sc", 0.736, 0.355, 0.828], ["O", 0.25, 0.0552, 0.7868], ["Sc", 0.8099, 0.1104, 0.7733], ["Sc", 0.4292, 0.7506, 0.5274], ["Zr", 0.0759, 0.783, 0.7011], ["O", 0.3501, 0.4422, 0.5613], ["Sc", 0.2151, 0.5798, 0.7436], ["O", 0.8663, 0.1527, 0.9107], ["Sc", 0.4007, 0.8795, 0.6202], ["O", 0.312, 0.9976, 0.8645], ["O", 0.8853, 0.9446, 0.6048], ["Zr", 0.4225, 0.1771, 0.6479], ["O", 0.1066, 0.6147, 0.981], ["O", 0.7198, 0.9618, 0.7574], ["Sc", 0.9858, 0.2238, 0.6114], ["O", 0.2137, 0.4272, 0.9583], ["O", 0.3919, 0.5594, 0.7329], ["O", 0.9378, 0.398, 0.9714], ["O", 0.7109, 0.6372, 0.4952], ["O", 0.5801, 0.4122, 0.8322]]}, "definitions": "The barrier for holes is the channel's valence edge less the insulator's, and that for electrons is the insulator's conduction edge less the channel's. By our own rule, the glass's valence edge passes over one filled level for every 20 anions, which in oxides usually puts it 0.2 to 0.7 eV under the highest, and with nitrogen can put it further. Its conduction edge passes over up to as many empty levels that are spread over fewer than ten atoms.", "run_times": ["r²SCAN and HSE06 on the channel's crystal in our DFT code (8 atoms): 118 s on 16 vCPUs (AMD EPYC).", "melt, quench and vibrations of the glass with PET-MAD, 6 runs (106 atoms): 1,448 to 1,593 s each on 4 vCPUs (AMD EPYC, Intel Xeon).", "r²SCAN relaxation of the glass in our DFT code, 6 runs (106 atoms): 140 to 406 s each on 16 vCPUs (AMD EPYC, Intel Xeon).", "levels of the glass in our DFT code, once with HSE06 and twice with dielectric-dependent PBE0, 6 runs (106 atoms): 230 to 471 s each on 16 vCPUs (AMD EPYC, Intel Xeon).", "melt and quench of the insulator on the channel with PET-MAD, 10 runs (251 atoms): 441 to 1,296 s each on 16 vCPUs (AMD EPYC, Intel Xeon).", "r²SCAN relaxation of the stack in our DFT code, 10 runs (251 atoms): 242 to 664 s each on 16 vCPUs (AMD EPYC, Intel Xeon)."]}